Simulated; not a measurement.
{"material": "amorphous SiO₂/largely crystalline HfO₂ with an oxide layer of 50% Ga and 50% Tc", "family": "dipole layers between amorphous silica and largely crystalline hafnia", "design": {"dopant": "Ga", "codopant": "Tc", "share": 50}, "added_cations_1e14_per_cm2": {"Ga": 3.63, "Tc": 3.63}, "method": "Learned potentials made this structure. NEP89 quenched the two films, and PET-MAD relaxed them, and then, with every mass set to 25 u, melted the middle of the stack at 5000 K, held it at 3200 K for 4.5 ps, cooled it to 1400 K in 9 ps and then to 100 K, and relaxed it. r²SCAN at 500 eV (PAW, Γ point, dipole correction) then relaxed it for up to 12 steps, towards 0.12 eV/Å. Atoms tagged 0 stayed where the potentials put them, and those tagged 2 moved as one body. The undoped stacks' and crystalline oxides' values were calculated beforehand in the DFT code, with the same PAW files. A threshold shift is the vacuum step of a blank, which is the same stack with a layer of HfO₂, less this stack's. In trials with Tc alone, no chain of bonds joined the silica to the hafnia in 8 of 11 cells. The shift of such a cell is that of two separate faces with the oxide between them, and not of a bonded gate stack.", "check_against_measurements": "This method missed its check: for six elements, differences between mean shifts were 0.32 V off, where 0.25 was allowed and predicting no change gives 0.44. That supports a large change's direction, and not its size. The other quantities are unchecked. No measured shift was compared for Ga. No measured shift was compared for Tc.", "limits": "There is no silicon channel, gate metal or fixed charge, and the layer was put at the interface by hand. The potentials have no explicit long-range electrostatics. PET-MAD's energies favour large dipoles more than r²SCAN's do, so it probably exaggerates differences between layers. The slab's free faces can set its gap. The melt's height is fixed by an assumed volume for each oxide, which the added thickness mostly repeats.", "note": "This is one small glass. Its step scatters from glass to glass by 0.6 to 1.2 V, depending on the layer, so only the mean of many is a prediction. A state's shares are as the DFT code divides it among the atoms, and another division would give other shares.", "zero_of_the_shifts": "The blank only adds HfO₂ to HfO₂, which should shift nothing, yet its vacuum step lies 0.26 ± 0.05 V from that of the stack with no layer, for an unknown cause. So the zero of these shifts is unsure by about that much, and those from the blank were mostly more negative than the measured ones. This layer's mean shift is negative from the blank and positive from the stack with no layer, so the calculation doesn't show which way it moves a threshold.", "threshold_shift_of_all_cells_V": {"mean": -0.066, "standard_error": 0.079, "cells": 108, "mean_from_the_stack_with_no_layer": 0.228}, "r2SCAN": {"vacuum_step_hafnia_less_silica_eV": -1.291, "slab_gap_eV": 1.217, "highest_filled_state_shares": {"O": 0.95, "Si": 0.0, "Hf": 0.04, "Tc": 0.0, "Ga": 0.0}, "lowest_empty_state_shares": {"O": 0.45, "Si": 0.0, "Hf": 0.03, "Tc": 0.5, "Ga": 0.02}, "threshold_shift_V": -0.563, "largest_force_left_eV_per_angstrom": 0.117, "dopants": {"Ga": {"effective_coordination_number": 3.98, "oxygen_bond_angstrom": 1.87, "share_of_its_oxygens_on_Si": 0.14, "share_of_its_oxygens_on_Hf": 0.64}, "Tc": {"effective_coordination_number": 3.93, "oxygen_bond_angstrom": 1.736, "share_of_its_oxygens_on_Si": 0.12, "share_of_its_oxygens_on_Hf": 0.41}}, "Si_O_Si_bridges": 46, "oxygens_on_one_Si": 4, "O_O_bonds": 0}, "structure_from_the_learned_potentials": {"cell_angstrom": [10.5, 10.5, 30.0], "elements": "O O O O O O O O O O Si O O Si O Si O Si Si Si O O Si O Si Si O O O O O O O O O Si Si Si Si O O O O Si Si Si Si O O O O O O Si O Si Si Si O Si Si O O O Si O O O O O O O Hf O O Hf O O O Hf Hf O Hf O Hf Hf Hf Hf O Hf O O Hf O O O Hf Hf Hf O O O O O O O O O O O O Hf Hf O Hf Hf O O O Hf O O Hf O O O O O Hf O O O O O O Hf O O Hf O O O O Hf Tc Ga O O Ga O Ga O O O O O O O Tc O O O Tc O O Ga O Tc O O O O", "tags": "0000001010011001100101110011100000010111111100110101001010111010101111111112112222111122112121221122222111122212112212111111212121221221221122221111111111111111111111111111", "positions_angstrom": [[5.554, 1.892, 5.995], [6.562, 4.452, 5.487], [10.26, 9.547, 7.433], [0.335, 1.472, 8.551], [4.855, 10.169, 7.36], [3.696, 0.195, 5.019], [9.512, 4.704, 11.523], [0.95, 10.071, 5.106], [1.502, 8.819, 12.074], [6.982, 8.707, 7.461], [5.445, 3.518, 6.29], [3.813, 7.236, 14.253], [5.009, 1.357, 10.911], [2.313, 3.588, 5.923], [0.058, 5.784, 7.698], [3.403, 7.385, 9.319], [2.658, 5.599, 12.38], [0.138, 5.9, 6.084], [1.889, 1.726, 8.155], [3.883, 5.842, 13.458], [4.656, 7.613, 8.265], [1.901, 7.199, 8.714], [0.031, 8.801, 12.758], [8.073, 3.794, 9.415], [2.177, 0.62, 5.479], [10.296, 10.442, 8.761], [7.067, 3.943, 11.819], [2.581, 0.624, 11.45], [9.003, 2.076, 11.301], [8.821, 9.131, 5.402], [3.919, 3.954, 5.832], [5.776, 3.847, 7.879], [0.394, 7.495, 5.734], [2.238, 0.575, 7.088], [6.264, 9.827, 5.219], [5.754, 10.423, 11.054], [7.304, 8.705, 5.847], [3.461, 1.813, 10.742], [0.687, 6.176, 9.12], [9.924, 7.307, 12.536], [8.92, 0.03, 9.597], [6.178, 5.491, 9.905], [3.3, 8.758, 10.212], [2.73, 4.942, 10.901], [7.601, 5.665, 5.93], [6.919, 4.729, 8.683], [8.746, 0.468, 11.166], [4.992, 9.575, 12.259], [7.612, 5.646, 7.552], [3.692, 5.987, 10.09], [9.173, 5.46, 5.483], [9.68, 10.032, 12.085], [2.057, 3.175, 7.471], [10.387, 9.056, 5.89], [0.958, 9.825, 9.721], [5.102, 0.3, 5.876], [6.467, 5.441, 11.521], [5.566, 8.991, 8.225], [1.355, 4.973, 10.022], [2.094, 9.662, 10.853], [8.443, 3.569, 11.007], [7.103, 7.134, 5.392], [5.255, 5.728, 12.547], [1.957, 2.213, 5.057], [9.282, 6.328, 11.435], [1.336, 4.87, 5.573], [5.851, 9.546, 9.714], [7.674, 6.542, 11.641], [3.238, 3.386, 11.105], [9.96, 6.783, 10.006], [3.068, 1.637, 9.207], [7.226, 0.195, 11.614], [0.963, 10.027, 18.299], [1.521, 1.806, 21.319], [2.947, 4.864, 19.021], [1.364, 7.248, 23.448], [9.964, 9.682, 16.831], [8.136, 1.771, 21.372], [8.363, 5.883, 24.924], [10.114, 4.584, 24.553], [4.866, 1.999, 23.452], [4.866, 5.88, 24.921], [1.38, 3.44, 19.364], [4.818, 9.718, 20.528], [9.885, 4.999, 20.974], [6.495, 6.101, 20.786], [6.612, 9.832, 24.55], [6.616, 4.587, 24.551], [7.807, 4.499, 20.69], [6.822, 10.475, 20.838], [6.612, 8.36, 23.159], [4.76, 8.379, 17.304], [1.363, 1.998, 23.453], [1.202, 7.121, 21.388], [1.362, 8.688, 24.974], [8.361, 0.63, 24.928], [4.775, 4.96, 17.793], [10.19, 8.345, 20.761], [10.111, 9.834, 24.552], [3.114, 3.109, 23.167], [10.114, 3.11, 23.165], [8.36, 8.689, 24.971], [4.867, 3.44, 24.978], [3.661, 4.596, 14.529], [0.928, 9.961, 20.494], [4.814, 7.093, 21.393], [5.063, 4.641, 20.791], [4.86, 0.63, 24.923], [10.114, 8.359, 23.161], [3.113, 8.361, 23.161], [6.349, 8.94, 14.738], [8.363, 7.248, 23.446], [3.117, 5.874, 20.816], [0.007, 6.604, 16.518], [4.862, 7.248, 23.447], [3.115, 4.584, 24.554], [7.172, 9.199, 19.021], [1.364, 5.879, 24.922], [0.149, 5.383, 19.191], [6.393, 3.024, 20.297], [1.53, 4.506, 21.139], [0.187, 8.119, 18.87], [10.048, 1.112, 20.672], [5.976, 3.606, 18.474], [8.364, 3.441, 24.978], [8.589, 6.931, 21.203], [10.111, 5.831, 22.966], [5.745, 5.865, 16.35], [8.364, 1.997, 23.453], [4.89, 1.803, 21.347], [1.363, 3.437, 24.981], [3.106, 0.582, 22.967], [5.57, 0.989, 14.238], [3.114, 5.833, 22.967], [10.109, 0.581, 22.968], [3.25, 0.726, 20.788], [4.863, 8.688, 24.974], [6.611, 0.582, 22.967], [1.34, 6.5, 17.96], [2.259, 0.86, 16.675], [1.36, 0.629, 24.926], [6.615, 5.832, 22.964], [6.616, 3.11, 23.164], [3.112, 9.835, 24.552], [8.221, 9.806, 17.686], [4.131, 8.732, 19.063], [3.303, 2.222, 19.248], [0.801, 1.508, 18.814], [6.343, 7.33, 17.213], [7.429, 0.451, 16.796], [3.456, 7.76, 16.015], [9.336, 0.126, 18.902], [6.642, 1.238, 19.434], [0.183, 9.059, 14.304], [1.872, 8.488, 16.845], [3.001, 10.28, 18.856], [8.722, 9.744, 21.122], [1.317, 4.125, 17.154], [2.078, 4.224, 15.505], [2.979, 6.023, 16.693], [3.785, 3.165, 16.823], [10.019, 3.128, 20.241], [3.56, 1.543, 17.542], [5.97, 6.468, 18.877], [3.696, 9.668, 14.977], [0.152, 8.237, 15.856], [4.954, 0.707, 17.222], [5.134, 9.886, 14.069], [7.93, 8.19, 16.86], [1.776, 2.693, 14.904], [1.045, 5.198, 14.642], [2.947, 7.358, 19.348]]}, "structure_after_r2SCAN": {"cell_angstrom": [10.5, 10.5, 30.0], "elements": "O O O O O O O O O O Si O O Si O Si O Si Si Si O O Si O Si Si O O O O O O O O O Si Si Si Si O O O O Si Si Si Si O O O O O O Si O Si Si Si O Si Si O O O Si O O O O O O O Hf O O Hf O O O Hf Hf O Hf O Hf Hf Hf Hf O Hf O O Hf O O O Hf Hf Hf O O O O O O O O O O O O Hf Hf O Hf Hf O O O Hf O O Hf O O O O O Hf O O O O O O Hf O O Hf O O O O Hf Tc Ga O O Ga O Ga O O O O O O O Tc O O O Tc O O Ga O Tc O O O O", "tags": "0000001010011001100101110011100000010111111100110101001010111010101111111112112222111122112121221122222111122212112212111111212121221221221122221111111111111111111111111111", "positions_angstrom": [[5.554, 1.892, 5.995], [6.562, 4.452, 5.487], [10.26, 9.547, 7.433], [0.335, 1.472, 8.551], [4.855, 10.169, 7.36], [3.696, 0.195, 5.019], [9.54, 4.697, 11.502], [0.95, 10.071, 5.106], [1.51, 8.798, 12.052], [6.982, 8.707, 7.461], [5.445, 3.518, 6.29], [3.878, 7.203, 14.236], [5.004, 1.344, 10.908], [2.313, 3.588, 5.923], [0.058, 5.784, 7.698], [3.409, 7.386, 9.316], [2.69, 5.595, 12.372], [0.138, 5.9, 6.084], [1.889, 1.726, 8.155], [3.932, 5.814, 13.429], [4.656, 7.613, 8.265], [1.91, 7.2, 8.709], [0.049, 8.788, 12.745], [8.078, 3.792, 9.404], [2.177, 0.62, 5.479], [10.296, 10.442, 8.761], [7.101, 3.934, 11.807], [2.576, 0.618, 11.447], [9.029, 2.07, 11.281], [8.821, 9.131, 5.402], [3.919, 3.954, 5.832], [5.776, 3.847, 7.879], [0.394, 7.495, 5.734], [2.238, 0.575, 7.088], [6.264, 9.827, 5.219], [5.771, 10.424, 11.045], [7.304, 8.705, 5.847], [3.458, 1.806, 10.74], [0.701, 6.177, 9.112], [9.945, 7.293, 12.538], [8.92, 0.022, 9.595], [6.187, 5.49, 9.904], [3.308, 8.764, 10.202], [2.745, 4.94, 10.89], [7.601, 5.665, 5.93], [6.919, 4.729, 8.683], [8.762, 0.463, 11.162], [5.034, 9.551, 12.259], [7.612, 5.646, 7.552], [3.703, 5.992, 10.088], [9.173, 5.46, 5.483], [9.687, 10.018, 12.08], [2.057, 3.175, 7.471], [10.387, 9.056, 5.89], [0.959, 9.822, 9.716], [5.102, 0.3, 5.876], [6.505, 5.43, 11.51], [5.566, 8.991, 8.225], [1.37, 4.974, 10.014], [2.097, 9.658, 10.841], [8.471, 3.562, 10.99], [7.103, 7.134, 5.392], [5.295, 5.712, 12.529], [1.957, 2.213, 5.057], [9.309, 6.321, 11.428], [1.336, 4.87, 5.573], [5.865, 9.546, 9.712], [7.704, 6.532, 11.627], [3.245, 3.381, 11.098], [9.983, 6.789, 10.007], [3.064, 1.629, 9.208], [7.238, 0.206, 11.608], [1.098, 9.92, 18.277], [1.658, 1.706, 21.283], [3.093, 4.749, 19.007], [1.5, 7.146, 23.417], [10.084, 9.588, 16.812], [8.262, 1.675, 21.333], [8.5, 5.781, 24.892], [10.25, 4.481, 24.521], [5.002, 1.897, 23.42], [5.002, 5.778, 24.889], [1.497, 3.342, 19.332], [4.932, 9.631, 20.502], [10.013, 4.889, 20.956], [6.646, 6.024, 20.746], [6.748, 9.73, 24.519], [6.753, 4.485, 24.52], [7.934, 4.408, 20.639], [6.948, 10.39, 20.831], [6.748, 8.258, 23.127], [4.885, 8.276, 17.272], [1.499, 1.896, 23.421], [1.347, 7.029, 21.352], [1.499, 8.586, 24.942], [8.498, 0.528, 24.896], [4.897, 4.856, 17.778], [10.332, 8.244, 20.745], [10.248, 9.732, 24.52], [3.251, 3.007, 23.135], [10.25, 3.008, 23.133], [8.497, 8.587, 24.939], [5.003, 3.338, 24.946], [3.741, 4.55, 14.483], [1.058, 9.858, 20.471], [4.955, 6.996, 21.35], [5.205, 4.56, 20.724], [4.996, 0.528, 24.891], [10.25, 8.257, 23.13], [3.25, 8.259, 23.129], [6.438, 8.847, 14.698], [8.499, 7.146, 23.414], [3.251, 5.776, 20.781], [0.136, 6.537, 16.483], [4.999, 7.146, 23.415], [3.251, 4.481, 24.522], [7.315, 9.083, 19.066], [1.501, 5.777, 24.89], [0.267, 5.283, 19.176], [6.524, 2.934, 20.24], [1.654, 4.407, 21.106], [0.298, 8.022, 18.845], [10.19, 1.013, 20.663], [6.108, 3.503, 18.41], [8.501, 3.338, 24.946], [8.722, 6.837, 21.173], [10.247, 5.729, 22.934], [5.818, 5.754, 16.299], [8.5, 1.895, 23.421], [5.014, 1.72, 21.317], [1.499, 3.335, 24.949], [3.242, 0.48, 22.935], [5.71, 0.931, 14.231], [3.25, 5.73, 22.935], [10.246, 0.479, 22.936], [3.388, 0.634, 20.763], [4.999, 8.586, 24.943], [6.747, 0.48, 22.935], [1.436, 6.391, 17.928], [2.392, 0.75, 16.624], [1.497, 0.527, 24.894], [6.752, 5.73, 22.932], [6.753, 3.008, 23.132], [3.248, 9.733, 24.52], [8.362, 9.643, 17.715], [4.264, 8.632, 19.038], [3.437, 2.119, 19.204], [0.923, 1.394, 18.784], [6.451, 7.208, 17.145], [7.535, 0.305, 16.883], [3.565, 7.667, 16.001], [9.45, 0.011, 18.9], [6.735, 1.132, 19.421], [0.213, 9.048, 14.292], [1.995, 8.407, 16.812], [3.131, 10.183, 18.81], [8.865, 9.664, 21.105], [1.415, 4.055, 17.15], [2.174, 4.176, 15.477], [3.078, 5.917, 16.656], [3.891, 3.064, 16.776], [10.154, 3.026, 20.223], [3.672, 1.448, 17.492], [6.117, 6.384, 18.831], [3.809, 9.633, 14.974], [0.275, 8.168, 15.81], [5.068, 0.616, 17.179], [5.24, 9.838, 14.065], [8.055, 8.052, 16.851], [1.91, 2.627, 14.91], [1.109, 5.118, 14.622], [3.074, 7.26, 19.306]]}, "run_times": ["melt and quench of 2 cells with the learned potential PET-MAD, 64 runs (172 atoms): 3,094 to 6,171 s each on 4 vCPUs (AMD EPYC, Intel Xeon).", "r²SCAN relaxation, 128 runs (172 atoms): 133 to 1,219 s each on 16 vCPUs (AMD EPYC, Intel Xeon).", "HSE06 single point, 4 runs (172 atoms): 680 to 1,584 s each on 16 vCPUs (AMD EPYC, Intel Xeon)."]}